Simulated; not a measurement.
{"formula": "Ba3B6O11(OH)2", "space_group": "Pc", "property": "Pockels effect", "method": {"name": "r²SCAN perturbation theory for χ⁽²⁾, the Raman tensors, the Born charges and the vibrations at Γ, in a clamped cell at 0 K and at low optical frequency", "program": "The DFT code, with our own scripts for combining those by Veithen, Gonze and Ghosez's formula", "known_error": "In our tests on ten bulk crystals with gaps over 1.5 eV in r²SCAN, a main entry was typically 16% from the measured one and 0.6 to 1.3 times it, but three or four times off against films of AlN and GaN, and other entries were rougher."}, "notes": ["r is in Voigt's notation, with x, y and z along a, b and c. Symmetry gives the entries that aren't listed, and all change sign in the inverted crystal.", "Each largest value is over all polarisations of the light and directions of the field. The field's sense, which isn't given, is the one that makes r positive, and its parts' signs follow that.", "A field E changes the refractive index n by −n³rE/2.", "The groups that contain hydrogen are held in one orientation here. In a real crystal such groups often turn or are disordered, which can average their share of the effect away.", "The electrons' and the ions' parts are given for the six largest entries only.", "The remaining notes are on the crystal's structure and ground state.", "The gap in r²SCAN is typically 20 to 30% too narrow, by our tests."], "values": {"largest_r_pm_per_V": 1.24, "largest_n3r_pm_per_V": 5.9, "largest_n3r_over_the_permittivity_along_the_field_pm_per_V": 0.71, "of_the_largest_r": {"light_polarised": "at θ = 28° from z and φ = 0° from x", "field": "at θ = 30° from z and φ = 0° from x", "electrons_part_pm_per_V": 0.38, "ions_part_pm_per_V": 0.86, "clamped_permittivity_along_the_field": 8.37, "vibrations_that_give_most": [{"frequency_cm-1": 187, "part_pm_per_V": 0.32, "kinetic_energy": "83% on O"}, {"frequency_cm-1": 165, "part_pm_per_V": -0.28, "kinetic_energy": "68% on O, 21% on Ba and 11% on B"}, {"frequency_cm-1": 169, "part_pm_per_V": 0.25, "kinetic_energy": "77% on O and 14% on B"}]}, "r_pm_per_V": {"r31": -0.71, "r53": -0.7, "r33": -0.61, "r42": 0.49, "r21": 0.41, "r11": 0.29, "r23": 0.25, "r51": -0.15, "r62": -0.11, "r13": -0.1}, "electrons_parts_pm_per_V": {"r31": -0.19, "r53": -0.19, "r33": -0.21, "r42": 0.04, "r21": 0.1, "r11": 0.29}, "ions_parts_pm_per_V": {"r31": -0.52, "r53": -0.52, "r33": -0.39, "r42": 0.45, "r21": 0.31, "r11": 0.0}, "refractive_indices_for_light_polarised": {"at θ = 31° from z and φ = 180° from x": 1.674, "along b": 1.684, "at θ = 59° from z and φ = 0° from x": 1.687}}, "structure": {"cell": {"a": 6.97, "b": 7.031, "c": 11.327, "beta": 90.2}, "sites": [["Ba", "2a", 0, 0.1451, 0], ["Ba", "2a", 0.2991, 0.2489, 0.673], ["Ba", "2a", 0.6217, 0.2318, 0.2899], ["H", "2a", 0.6217, 0.0653, 0.5855], ["H", "2a", 0.8641, 0.3762, 0.8223], ["B", "2a", 0.1699, 0.2573, 0.2894], ["B", "2a", 0.3118, 0.4958, 0.9304], ["B", "2a", 0.4893, 0.185, 0.9715], ["B", "2a", 0.6519, 0.4942, 0.0293], ["B", "2a", 0.8049, 0.2598, 0.6633], ["B", "2a", 0.9773, 0.3542, 0.4713], ["O", "2a", 0.0181, 0.2283, 0.3667], ["O", "2a", 0.1398, 0.4782, 0.5], ["O", "2a", 0.2106, 0.1375, 0.2011], ["O", "2a", 0.2852, 0.4189, 0.3098], ["O", "2a", 0.346, 0.2884, 0.9129], ["O", "2a", 0.4758, 0.4167, 0.4868], ["O", "2a", 0.494, 0.0041, 0.4645], ["O", "2a", 0.6261, 0.2838, 0.0374], ["O", "2a", 0.6713, 0.0932, 0.6664], ["O", "2a", 0.702, 0.4391, 0.6474], ["O", "2a", 0.8082, 0.4692, 0.4442], ["O", "2a", 0.9079, 0.2651, 0.7778], ["O", "2a", 0.9426, 0.2223, 0.5685]], "relaxed_in": "r²SCAN", "starting_structure": "a measured one from the Crystallography Open Database"}, "ground_state": {"method": "r²SCAN", "program": "dft", "energy_above_hull_meV_per_atom": 0, "magnetic_order": "none"}, "notes_on_the_results": {"notes": ["The electrons' response keeps r²SCAN's own gap, which is about 5.5 eV on its k-mesh, though a mesh can miss the band edges. The cell is clamped, as above its acoustic resonances, so the part that a piezoelectric strain adds is left out.", "The product n³r is largest for about the same light and field as r.", "The ratio of n³r to the clamped permittivity along the field is largest for about the same light and field as n³r. That permittivity is 8.22."]}, "run_times": {"this_property": ["r²SCAN DFPT Raman tensors and χ⁽²⁾ with their ground state (48 atoms, 18 k-points, further k-points of its own for the field's response): 3.1 min on 16 vCPUs (Intel Xeon).", "r²SCAN DFPT Γ-point phonons, permittivity and Born charges with their ground state (48 atoms, 18 k-points, further k-points of its own for the field's response): 3.6 min on 16 vCPUs (Intel Xeon).", "Together these used 1.8 vCPU-hours."]}}